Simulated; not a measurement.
{"formula": "FePd6Au5", "space_group": "Cmmm", "property": "plasma frequency and Fermi velocity", "method": {"name": "r²SCAN", "program": "The DFT code and BoltzTraP2 26.3.1", "known_error": "In our tests on 28 metals, its plasma frequencies missed the measured ones by 13% in the median and were mostly too high, most of all in the magnets Fe and FeSn, at 1.7 and 2.6 times the measured."}, "notes": ["BoltzTraP2 interpolated the bands from 1254 irreducible k-points. The sums over the Fermi surface are at 300 K, without spin–orbit coupling. The plasma frequency is Drude's, unscreened. All electrons are taken to have one mean free path λ, which isn't calculated. Correlations that make electrons heavier are left out.", "These are the figures of the magnetic order that is given, and can change much with that order.", "The remaining notes are on the crystal's structure and ground state.", "r²SCAN puts the magnetic metals Cr, Fe and Co too low in energy beside many of their compounds, so one that has been made can seem unstable, most of all where that element is among its competing phases.", "r²SCAN can give a metal moments that are too large, or that the real one lacks, and can choose the wrong order."], "caution": "The crystal's structure or ground state is in some doubt; see the notes after the results.", "values": {"plasma_frequency_eV": 4.84, "rms_fermi_velocity_1e5_m_per_s": 5.9, "resistivity_times_mean_free_path_1e-16_ohm_m2": 15.0, "lowest_plasma_frequency_eV": 4.53, "highest_plasma_frequency_eV": 5.01, "resistivity_times_mean_free_path_along_best_axis_1e-16_ohm_m2": 13.4, "resistivity_times_mean_free_path_along_worst_axis_1e-16_ohm_m2": 18.0, "spin_polarisation_of_current_percent": 46}, "structure": {"cell": {"a": 4.077, "b": 12.218, "c": 7.622}, "sites": [["Fe", "2a", 0, 0, 0], ["Pd", "4l", 0, 0.5, 0.2363], ["Pd", "8n", 0, 0.1625, 0.2438], ["Au", "2d", 0, 0, 0.5], ["Au", "4i", 0, 0.3338, 0], ["Au", "4j", 0, 0.3339, 0.5]], "relaxed_in": "r²SCAN", "starting_structure": "a calculated one from the Alexandria database"}, "ground_state": {"method": "r²SCAN", "program": "dft", "energy_above_hull_meV_per_atom": 6, "magnetic_order": "ferromagnetic", "kind_of_order_is_decided_in_this_method": false}, "notes_on_the_results": {"notes": ["The plasma frequency is 5.01 eV along a, 4.96 along b and 4.53 along c, with a root mean square of 4.84.", "The resistivity times λ is 13.4 × 10⁻¹⁶ Ω m² along a, 14.2 along b and 18.0 along c, with a harmonic mean of 15.0.", "The mean plasma frequency is 4.13 eV for the majority spin and 2.52 eV for the minority spin, which add in squares. In these sums the two spins have 0.14 and 0.27 states per eV and atom, with root-mean-square velocities of 8.67 and 3.77 × 10⁵ m/s. With one relaxation time, the current's spin polarisation is 46%, in favour of the majority spin.", "The remaining notes are on the crystal's structure and ground state.", "The magnetic order is undecided, since the lowest states are too close to rank with confidence."]}, "run_times": {"this_property": ["r²SCAN single point with band energies, 11 runs (12 atoms, 576 k-points, spin-polarised): from 33 s to 59 s (both of those: bands at 320 k-points) on 16 vCPUs (AMD EPYC), summing to 7.7 min.", "BoltzTraP2, band interpolation and Boltzmann transport, 4 runs (12 atoms, 19 bands): from 22 s (81 irreducible k-points) to 45 s (1,254 irreducible k-points) on 4 vCPUs (AMD EPYC), summing to 2.2 min.", "Together these used 2.2 vCPU-hours."]}}